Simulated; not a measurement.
{"formula": "Sr2In", "space_group": "Pnma", "property": "electric field gradients and quadrupole couplings", "method": {"name": "r²SCAN", "program": "dft", "known_error": "In our tests on 74 crystals, 83 quadrupole couplings of various elements lay typically 10% from the measured ones, and within 25% four times in five, though small ones can be far off."}, "notes": ["The gradients are for atoms at rest. Vzz is the tensor's principal value of largest size. A coupling is the size of eQVzz/h, for the isotope's tabulated quadrupole moment Q (Stone, IAEA, INDC(NDS)-0833, 2021). A site's number counts its element's sites in the structure's order.", "Spin–orbit coupling is left out, which can move the gradients at and beside In. In our tests it moved some heavy elements' by next to nothing, and Bi's in Bi₂Se₃ by over half."], "caution": "Some of these results are doubtful; see the notes after them.", "values": {"sites": {"Sr1": {"Vzz_1e21_V_per_m2": 2.1, "asymmetry": 0.19, "isotope": "87Sr", "quadrupole_coupling_size_MHz": 15.5, "highest_NQR_line_MHz": 2.57}, "Sr2": {"Vzz_1e21_V_per_m2": 3.12, "asymmetry": 0.57, "isotope": "87Sr", "quadrupole_coupling_size_MHz": 23.0, "highest_NQR_line_MHz": 3.73}, "In": {"Vzz_1e21_V_per_m2": 12.2, "asymmetry": 0.48, "Vzz_axis": "at 86° to its shortest bond (to Sr)", "isotope": "115In", "quadrupole_coupling_size_MHz": 227, "highest_NQR_line_MHz": 37.2}}}, "structure": {"cell": {"a": 7.939, "b": 5.639, "c": 10.555}, "sites": [["Sr", "4c", 0.0292, 0.25, 0.1889], ["Sr", "4c", 0.1618, 0.25, 0.5693], ["In", "4c", 0.2342, 0.25, 0.8884]], "relaxed_in": "r²SCAN", "starting_structure": "a calculated one from the Alexandria database"}, "ground_state": {"method": "r²SCAN", "program": "dft", "energy_above_hull_meV_per_atom": 7, "magnetic_order": "none"}, "notes_on_the_results": {"notes": ["By Löwdin's projections, In's p orbital along the axis of Vzz holds 0.73 electrons, and the two across it 0.93 each on average. These counts move charge from anions to cations, so they compare only between sites with like neighbours, and to about 0.03 electron. In our tests an imbalance of under 0.2 electron followed the gradient poorly.", "At Sr1 and Sr2, a coarser mesh of k-points may change the gradient by up to a quarter, or by 0.04 × 10²¹ V/m² where it is small.", "The remaining notes are on the crystal's structure and ground state.", "Learned potentials relaxed some other structures of this formula and put them higher, and DFT didn't calculate them, so one may still be lower."]}, "run_times": {"this_property": ["r²SCAN single point with electric field gradients, 2 runs (12 atoms): 12 s (200 k-points) and 18 s (420 k-points) on 16 vCPUs (AMD EPYC).", "r²SCAN single point (12 atoms, 200 k-points): 15 s on 16 vCPUs (AMD EPYC).", "Together these used 12 vCPU-minutes."]}}